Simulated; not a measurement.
{"formula": "Ti2WO6", "space_group": "C2/m", "property": "a calculation that gave no result", "of": {"calculation": "magnetocrystalline anisotropy", "settings": {"functional": "r2SCAN", "self-consistent": false}}, "method": {"name": "magnetocrystalline anisotropy, for the crystal as relaxed in r²SCAN+U (U = 1.4 eV on Ti and 3 eV on W)", "program": "dft"}, "notes": ["The remaining notes are on the crystal's structure and ground state.", "The gap in r²SCAN+U may be too narrow, but a U on Mo or W can also open a gap in a crystal that is really a metal.", "The magnetic orders were compared without spin–orbit coupling, which is strong on W, and can change which is lowest.", "r²SCAN+U can choose the wrong magnetic order, or give one to a crystal that really has none.", "With a U, an order of the d orbitals can distort a crystal far more than it really does."], "structure": {"cell": {"a": 5.029, "b": 8.639, "c": 4.423, "beta": 90.74}, "sites": [["Ti", "4g", 0, 0.3354, 0], ["W", "2c", 0, 0, 0.5], ["O", "4i", 0.3442, 0, 0.2352], ["O", "8j", 0.166, 0.1675, 0.7626]], "relaxed_in": "r²SCAN+U (U = 1.4 eV on Ti and 3 eV on W)", "starting_structure": "a calculated one from the Alexandria database"}, "ground_state": {"method": "r²SCAN+U", "program": "dft", "energy_above_hull_meV_per_atom": 56, "magnetic_order": "ferromagnetic"}, "notes_on_the_results": {"notes": ["The anisotropy is not settled, since r²SCAN loses the gap that the crystal has in its ground state; and since the spins' response to spin–orbit coupling could not be solved in second variation. The finest k-mesh has 504 points, with a smearing of 0.1 eV.", "The remaining notes are on the crystal's structure and ground state.", "The crystal's structure is within 0.1 Å of space group P-31m.", "The crystal's relaxation began in space group P-31m with 9 atoms in the primitive cell, and didn't keep that symmetry.", "The gap depends on the magnetic order: on the k-points of the final runs in r²SCAN+U, an order with opposed spins at +1.7 meV per W has a gap about 0.5 eV wider than the given order's."]}, "run_times": {"this_calculation": ["r²SCAN single point with force-theorem magnetic anisotropy, stopped by an error (9 atoms, 180 k-points, spin-polarised): 23 s on 16 vCPUs (AMD EPYC).", "r²SCAN single point (9 atoms, 180 k-points, spin-polarised): 37 s on 4 vCPUs (AMD EPYC).", "r²SCAN single point (9 atoms, 504 k-points, spin-polarised): 31 s on 16 vCPUs (AMD EPYC).", "pymatgen, Ewald sums of magnetic dipoles: 1 s on 4 vCPUs (AMD EPYC).", "Together these used 17 vCPU-minutes."]}}